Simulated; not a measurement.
{"formula": "CoPtGe", "space_group": "P2_1/m", "property": "relaxed structure and formation energy", "method": {"name": "r²SCAN", "program": "our DFT code", "known_error": "On magnetic metals in our tests, it missed measured formation enthalpies by 0.08 eV per atom and volumes by 2% on average. Its competing phases and elements may have used any of our builds. Put on one zero, their energies agreed within 0.13 meV per atom in nine of ten, but about one magnetic run in fifty ended in another state."}, "notes": ["A learned potential took the relaxation's first steps, and DFT finished it. No distortion of lower symmetry was looked for, except any that an order of spins or orbitals brings, so the crystal may be unstable against one.", "The values with spin–orbit coupling rest on a further run, with no atom moved and the spins started along c. All the others leave it out. In our tests on six compounds, our DFT code and VASP differed by 0.01 eV per atom on average in the coupling's effect on the formation energy.", "The hull is built from a list of measured and predicted phases of these elements, in the same method. Most of those were relaxed by a learned potential and then loosely by DFT, which in a few left the potential's cell as it was.", "In our tests the cohesive energies of 22 transition metals missed by 0.4 eV per atom on average, and a compound carries its elements' errors in proportion.", "The states at the Fermi level are averaged over about 0.1 eV.", "The formation energy is relative to ferromagnetic fcc Co (lower in r²SCAN than its usual form), fcc Pt and diamond Ge.", "Our list of phases has no other structure of this formula, so none was compared.", "r²SCAN puts the magnetic metals Cr, Fe and Co too low in energy beside many of their compounds, so one that has been made can seem unstable, most of all where that element is among its competing phases. In our tests, the formation energies of CoSb, Co₂P, Zr₂Co, HfCo₂, FeGe, FeSi and Cr₃Si lay about 0.1 to 0.2 eV per atom above measured ones, but those of Pt's alloys with Cr or Fe (CrPt₃, FePt, FePt₃ and Fe₃Pt) lay about as far below.", "r²SCAN can give a metal moments that are too large, or that the real one lacks, and can choose the wrong order."], "caution": "Some of these results are doubtful; see the notes after them.", "values": {"formation_energy_eV_per_atom": -0.197, "energy_above_hull_meV_per_atom": 117, "cohesive_energy_eV_per_atom": 4.96, "band_gap_eV": 0.0, "states_at_fermi_level_per_eV_per_atom": 0.46, "unenhanced_sommerfeld_coefficient_mJ_per_K2_per_mol_of_atoms": 1.09, "density_g_per_cm3": 13.09, "volume_Å3_per_atom": 13.81, "magnetic_order": "ferromagnetic", "kind_of_order_is_decided_in_this_method": false, "net_moment_μB_per_formula_unit": 1.43, "formation_energy_with_spin_orbit_eV_per_atom": -0.178, "band_gap_with_spin_orbit_eV": 0.0, "states_at_fermi_level_with_spin_orbit_per_eV_per_atom": 0.45, "dimensions_of_bonding": 3, "is_polar": false, "nearest_neighbours_Å": {"Co–Ge": 2.44, "Pt–Ge": 2.48}, "neighbours": {"Co": "4 Ge (2 at 2.44, 1 at 2.49 and 1 at 2.53 Å), 4 Co (2 at 2.54 and 2 at 2.78 Å) and 4 Pt (2 at 2.72, 1 at 2.77 and 1 at 2.80 Å) [cuboctahedron]", "Pt": "5 Ge (1 at 2.48, 2 at 2.56 and 2 at 2.81 Å), 4 Co (2 at 2.72, 1 at 2.77 and 1 at 2.80 Å) and 2 Pt at 2.85 Å", "Ge": "4 Co (2 at 2.44, 1 at 2.49 and 1 at 2.53 Å) and 5 Pt (1 at 2.48, 2 at 2.56 and 2 at 2.81 Å)"}, "shortest_distances_of_other_pairs_Å": {"Ge–Ge": 3.33}, "lowest_mixture_of_other_formulas": [{"formula": "PtGe", "space_group": "Pnma", "share_of_atoms": 0.667, "formation_energy_eV_per_atom": -0.471, "structure_is_from": "the Materials Project"}, {"formula": "Co", "share_of_atoms": 0.333}], "energy_above_that_mixture_meV_per_atom": 117}, "structure": {"cell": {"a": 3.854, "b": 3.648, "c": 5.986, "beta": 99.98}, "sites": [["Co", "2e", 0.2282, 0.25, 0.4995], ["Pt", "2e", 0.8129, 0.25, 0.8403], ["Ge", "2e", 0.6615, 0.25, 0.2273]], "relaxed_in": "r²SCAN", "before_relaxation": {"source": "a calculated one from the Alexandria database", "space_group": "P2_1/m", "cell": {"a": 3.821, "b": 3.747, "c": 5.882, "beta": 99.04}, "sites": [["Co", "2e", 0.2426, 0.25, 0.4969], ["Pt", "2e", 0.8161, 0.25, 0.842], ["Ge", "2e", 0.6813, 0.25, 0.2447]]}}, "notes_on_the_results": {"notes": ["The magnetic order is undecided, since the lowest states are too close to rank with confidence."]}, "run_times": {"relaxation_and_ground_state": ["The learned potential PET-OMat, first guess at the structure, which DFT may not use (6 atoms): 11 s on 4 vCPUs (AMD EPYC).", "Our DFT code, r²SCAN single point, 7 runs (6 atoms): from 12 s (108 k-points, spin-polarised) to 31 s (378 k-points, spin-polarised, light settings) on 4 vCPUs (AMD EPYC), summing to 2.1 min.", "Our DFT code, r²SCAN single point, 19 runs (spin-polarised): from 12 s (12 atoms, 192 k-points, light settings) to 75 s (12 atoms, 720 k-points) on 16 vCPUs (AMD EPYC), summing to 8.3 min.", "Our DFT code, r²SCAN relaxation, 11 runs: from 15 s (6 atoms, 450 k-points, 7 steps) to 87 s (12 atoms, 240 k-points, spin-polarised, 8 steps) on 16 vCPUs, summing to 7.6 min.", "Our DFT code, r²SCAN single point with band energies (6 atoms, 1,440 k-points, bands at 723 k-points, spin-polarised): 31 s on 16 vCPUs (AMD EPYC).", "Our DFT code, r²SCAN single point with density of states (6 atoms, 224 k-points, 1,792-point k-mesh for the density of states, spin-polarised): 11 s on 16 vCPUs (AMD EPYC).", "Our DFT code, r²SCAN+SOC single point with density of states (6 atoms, 224 k-points, 1,792-point k-mesh for the density of states): 46 s on 16 vCPUs (AMD EPYC).", "Together these used 4.8 vCPU-hours."]}}